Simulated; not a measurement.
{"formula": "AgCu3In4Te8", "space_group": "P1", "property": "Pockels effect", "method": {"name": "r²SCAN perturbation theory for χ⁽²⁾, the Raman tensors and the Born charges, and r²SCAN+rVV10 finite displacements for the vibrations at Γ, in a clamped cell at 0 K and at low optical frequency", "program": "The DFT code, with our own scripts for combining those by Veithen, Gonze and Ghosez's formula", "known_error": "The error of these figures isn't known, since our tests against measurement counted no such run."}, "notes": ["Copper's filled 3d levels lie too high in r²SCAN, which often makes the gap far too narrow, so the electrons' response may be several times too large.", "If spin–orbit coupling, which this response leaves out, makes the real gap narrower than r²SCAN's is without it, the electrons' response is probably larger, and if it closes or inverts the gap these values don't hold.", "The remaining notes are on the crystal's structure and ground state.", "The ground state's two gaps alone don't show whether spin–orbit coupling has inverted the bands.", "r²SCAN+rVV10 puts Cu's and Ag's filled d levels too high, so such a compound's gap is typically 0.6 to 1.1 eV too narrow, and can close.", "With spin–orbit coupling a gap in r²SCAN+rVV10 is usually too narrow, unless the bands are inverted, so it needn't be nearer the real one than the gap without."], "caution": "Some of these results are doubtful; see the notes after them.", "structure": {"cell": {"a": 6.255, "b": 7.669, "c": 11.719, "alpha": 77.33, "beta": 74.52, "gamma": 65.94}, "sites": [["Ag", "1a", 0, 0, 0], ["Cu", "1a", -0.002, 0.5024, 0.4978], ["Cu", "1a", 0.7463, 0.1274, 0.3798], ["Cu", "1a", 0.7517, 0.6254, 0.8675], ["In", "1a", 0.2471, 0.3764, 0.1273], ["In", "1a", 0.2506, 0.8768, 0.6197], ["In", "1a", 0.5002, 0.2561, 0.7444], ["In", "1a", 0.4981, 0.7466, 0.2529], ["Te", "1a", 0.0875, 0.813, 0.4357], ["Te", "1a", 0.1013, 0.3305, 0.9322], ["Te", "1a", 0.3682, 0.2085, 0.5452], ["Te", "1a", 0.4005, 0.6872, 0.0475], ["Te", "1a", 0.6386, 0.064, 0.1994], ["Te", "1a", 0.6573, 0.5658, 0.6828], ["Te", "1a", 0.8674, 0.9218, 0.8163], ["Te", "1a", 0.8731, 0.4206, 0.3301]], "relaxed_in": "r²SCAN+rVV10", "starting_structure": "a calculated one from the Materials Project"}, "values": {"largest_r_pm_per_V": null, "largest_n3r_pm_per_V": null, "largest_n3r_over_the_permittivity_along_the_field_pm_per_V": null}, "ground_state": {"method": "r²SCAN+rVV10", "program": "dft", "energy_above_hull_meV_per_atom": 2, "magnetic_order": "none"}, "notes_on_the_results": {"notes": ["This run failed a check, so its figures are only in these notes, as calculated, and aren't given as values. In r²SCAN+rVV10 the least direct gap is only 0.46 eV, under our limit of 0.7 eV, below which a response of third order depends strongly on the gap, and may not be converged.", "The electrons' response keeps r²SCAN's own gap, which is about 0.5 eV on its k-mesh, though a mesh can miss the band edges. The cell is clamped, as above its acoustic resonances, so the part that a piezoelectric strain adds is left out.", "r in pm/V, with its electrons' and its ions' parts in brackets, and x along a and y in the plane of a and b: r₂₁ = −5.96 (−5.72, −0.24), r₆₂ = −5.92 (−5.63, −0.28), r₃₁ = +5.89 (+5.61, +0.28), r₅₃ = +5.84 (+5.55, +0.29), r₆₃ = +4.54 (+4.37, +0.17), r₄₁ = +4.53 (+4.33, +0.20), and the other independent entries are smaller.", "The largest coefficient for any polarisation of the light and direction of the field is 8.62 pm/V, for light polarised at θ = 74° from z and φ = −55° from x, and a field at θ = 73° from z and φ = −54° from x. The clamped permittivity along that field is 13.7.", "Of that coefficient, taken as positive, the electrons give +8.22 pm/V and the ions +0.40. The ions' largest parts come from the vibrations at 166 cm⁻¹ (−0.22 pm/V, with its kinetic energy 51% on Te and 44% on In), 155 cm⁻¹ (+0.20 pm/V, with 40% on Te, 31% on Cu and 25% on In) and 56 cm⁻¹ (+0.18 pm/V, with 43% on Te, 33% on In and 17% on Cu).", "The electrons' refractive index n at low frequency is 3.348 for light polarised at θ = 67° from z and φ = 88° from x; 3.391 at θ = 55° from z and φ = −164° from x; 3.393 at θ = 44° from z and φ = −28° from x (x lies along a, and z is normal to a and b). A field E changes the refractive index n by −n³rE/2.", "The product n³r reaches 332 pm/V, for about the same light and field as r.", "The ratio of n³r to the clamped permittivity along the field reaches 24.3 pm/V, for light polarised at θ = 75° from z and φ = −128° from x, and a field at θ = 75° from z and φ = −129° from x. There n is 3.375, the clamped permittivity is 13.6, and r is 8.62 pm/V, of which the electrons give +8.24 pm/V and the ions +0.38. The ions' largest parts come from the vibrations at 157 cm⁻¹ (+0.24 pm/V, with its kinetic energy 46% on Cu, 41% on Te and 11% on In) and 128 cm⁻¹ (−0.22 pm/V, with 91% on Te)."]}, "run_times": {"this_property": ["r²SCAN DFPT Raman tensors and χ⁽²⁾ with their ground state (16 atoms, 24 k-points, 168-point k-mesh for the density and further k-points of its own for the field's response): 5.8 h on 16 vCPUs (Intel Xeon).", "r²SCAN+rVV10 finite-difference Γ-point phonons with their ground state (16 atoms, 90 k-points): 13 min on 16 vCPUs (AMD EPYC).", "r²SCAN DFPT permittivity and Born charges with their ground state (16 atoms, 90 k-points, further k-points of its own for the field's response): 5.3 min on 16 vCPUs (AMD EPYC).", "Together these used 98 vCPU-hours."]}}